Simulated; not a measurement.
{"formula": "Hf4Ni3Pd", "space_group": "Pmm2", "property": "Bader charges", "method": {"name": "r²SCAN, with Bader's analysis of the density", "program": "our DFT code", "known_error": "In our tests on over 100 crystals, our DFT code's and VASP's mean charges of an element differed by 0.01 e in the median, and by about 0.3 e at most, in perchlorates, where our DFT code's match a calculation with all the electrons."}, "notes": ["Sites are numbered by element in the order of the structure's list, and are given only where an element's atoms differ by 0.05 e or more.", "A Bader charge is not an oxidation state: in a salt it's usually smaller, and in an alloy it also counts how the atoms share the space.", "Our own script averages the atoms' charges, and gives any maximum of the density on a bond between two like atoms of a non-metal or metalloid to those atoms.", "Electrons between the atoms, as in an electride, count as an atom's unless the density has a maximum there.", "The values leave out spin–orbit coupling."], "values": {"mean_charges_e": {"Hf": 1.53, "Ni": -1.47, "Pd": -1.7}, "charges_of_unlike_sites_e": {"Hf1": 1.58, "Hf2": 1.51, "Hf3": 1.51, "Hf4": 1.52, "Ni1": -1.5, "Ni2": -1.53, "Ni3": -1.38}, "mean_basin_volumes_Å3": {"Hf": 14.3, "Ni": 18.1, "Pd": 21.6}}, "structure": {"cell": {"a": 3.243, "b": 4.132, "c": 9.944}, "sites": [["Hf", "1a", 0, 0, 0], ["Hf", "1b", 0, 0.5, 0.2952], ["Hf", "1c", 0.5, 0, 0.5071], ["Hf", "1d", 0.5, 0.5, 0.7764], ["Ni", "1a", 0, 0, 0.7277], ["Ni", "1b", 0, 0.5, 0.5628], ["Ni", "1c", 0.5, 0, 0.2378], ["Pd", "1d", 0.5, 0.5, 0.062]], "relaxed_in": "r²SCAN", "starting_structure": "a calculated one from the Alexandria database"}, "ground_state": {"method": "r²SCAN", "program": "our DFT code", "energy_above_hull_meV_per_atom": 24, "magnetic_order": "none"}, "run_times": {"this_property": ["Our DFT code, r²SCAN single point with Bader charges (8 atoms, 672 k-points): 1.8 min on 4 vCPUs (AMD EPYC)."]}}